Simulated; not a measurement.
{"formula": "LiGaTe2", "space_group": "I-42d", "property": "the band gap in LAK, TASK, mTASK or HLE17, semilocal stand-ins for a hybrid", "method": {"name": "a meta-GGA made for gaps, starting from the crystal as relaxed in r²SCAN+rVV10", "program": "VASP 6.6.1", "settings": {"functional": "HLE17"}, "run_in": "HLE17", "in_general": "Each meta-GGA is self-consistent on the ground state's structure and magnetic order, without spin–orbit coupling. Against measured gaps, our mean signed errors for s–p semiconductors and for insulators over 4.5 eV were: TASK +0.1 and −0.5 eV, mTASK +0.4 and +0.5, LAK −0.2 and −2.4, HLE17 −0.3 and −1.7, and r²SCAN −0.6 and −2.5. All were low for oxides with empty d shells, and TASK averaged −0.7 in oxides and fluorides. VASP gives the levels, and our own scripts find the band edges. Any check in GPAW calls Libxc through a wrapper of our own for LAK and HLE17, and makes some of its PAW files afresh.", "caveats": ["HLE17's authors scaled its exchange and correlation empirically, partly to match semiconductors' measured band gaps, and this crystal may have been among those used."]}, "values": {"band_gap_in_HLE17_in_eV": 2.09, "excess_of_the_least_direct_gap_over_the_band_gap_in_HLE17_in_eV": 0}, "structure": {"cell": {"a": 6.335, "c": 11.754}, "sites": [["Li", "4a", 0, 0, 0], ["Ga", "4b", 0, 0, 0.5], ["Te", "8d", 0.2654, 0.25, 0.125]], "relaxed_in": "r²SCAN+rVV10", "starting_structure": "a calculated one from the Materials Project"}, "notes_on_the_results": {"notes": ["Band gap in HLE17, by VASP, on the structure that r²SCAN+rVV10 gave: 2.09 eV, direct, at Γ.", "Band gap in r²SCAN+rVV10 itself, by our DFT code in the ground state: 2.02 eV, indirect, from Γ to the zone-boundary point k = (0, 0, 1). Here k is in the reciprocal axes of the conventional cell."]}, "run_times": {"this_calculation": ["VASP, HLE17 ground state and band-edge search (8 atoms, 36 k-points): 2.1 min on 16 vCPUs (Intel Xeon)."]}}